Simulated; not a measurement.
{"formula": "SnTeS4", "space_group": "P2/m", "property": "lattice thermal conductivity", "of": {"temperature_K": 300}, "method": {"name": "harmonic phonons by finite displacements in r²SCAN+rVV10", "program": "Our DFT code for the forces and phonopy 4.13 for the interpolation, with our own scripts for the force constants and sums", "known_error": "In our tests of r²SCAN, 11 of 136 crystals with a measured structure had an imaginary mode, and in 7 crystals whose lowest mode was at 20i to 73i cm⁻¹, VASP's lay within 9 cm⁻¹ of it."}, "notes": ["Wavevectors q are in the reciprocal axes of the conventional cell.", "The values leave out spin–orbit coupling.", "The remaining notes are on the crystal's structure and ground state.", "Without spin–orbit coupling, a narrow gap in r²SCAN+rVV10 of a compound of Sb, Te, Hg or Tl can be too wide as well as too narrow."], "caution": "Some of these results are doubtful; see the notes after them.", "structure": {"cell": {"a": 6.479, "b": 3.724, "c": 5.955, "beta": 89.96}, "sites": [["Sn", "1a", 0, 0, 0], ["Te", "1e", 0.5, 0.5, 0], ["S", "2m", 0.3214, 0, 0.2562], ["S", "2n", 0.1561, 0.5, 0.7513]], "relaxed_in": "r²SCAN+rVV10", "starting_structure": "a calculated one from the Open Quantum Materials Database"}, "values": {"conductivity_W_per_m_K": null}, "ground_state": {"method": "r²SCAN+rVV10", "program": "our DFT code", "energy_above_hull_meV_per_atom": 57, "magnetic_order": "none"}, "notes_on_the_results": {"notes": ["No conductivity was calculated, since the Boltzmann equation needs every phonon to be real.", "There are imaginary modes at 6 of the 8 wavevectors that were calculated. The lowest calculated mode is 75i cm⁻¹ at q = (0, 1/2, 0). It has 61% of its kinetic energy on S and 39% on Te. S moves furthest. So the crystal would distort at 0 K, unless zero-point motion prevents it. Heat can make such a structure stable, which harmonic phonons can't show.", "The remaining notes are on the crystal's structure and ground state.", "The crystal's relaxation moved far from the starting structure."]}, "run_times": {"this_property": ["Our DFT code, r²SCAN+rVV10 single point, 17 runs (6 atoms, 192 k-points): 15 to 29 s each on 4 vCPUs (Intel Xeon), summing to 7.0 min.", "Our DFT code, r²SCAN+rVV10 single point, 42 runs (12 atoms, 96 k-points): 11 to 23 s each on 16 vCPUs (Intel Xeon), summing to 12 min.", "Our DFT code, r²SCAN DFPT permittivity and Born charges with their ground state (6 atoms, 168 k-points, further k-points of its own for the field's response): 51 s on 16 vCPUs (Intel Xeon).", "phonopy, phonon spectrum and thermal properties from given force constants (6 atoms): 2 s on 4 vCPUs (Intel Xeon).", "phonopy, phonon density of states from given force constants (6 atoms): 1 s on 4 vCPUs (Intel Xeon).", "Together these used 3.8 vCPU-hours."]}}